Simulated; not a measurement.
{"formula": "AgZn8Ga2", "space_group": "C2/m", "property": "orbital make-up of the electronic states", "method": {"name": "r²SCAN, with Löwdin's projections of the states", "program": "our DFT code", "known_error": "In our tests on 61 crystals, our DFT code and VASP agreed within 0.05 eV on a centre and 1 point on a share nine times in ten, but another choice of orbitals often changes a share by 10 to 60% of itself, and typically moves a centre by 0.1 eV, or by 0.3 for an early metal's d and 0.7 for a metal's p."}, "notes": ["Our DFT code projects the states on free atoms' orbitals, made orthogonal by Löwdin's method, and our own script averages over energy, so counts and shares are approximate.", "A shell's centre is the mean energy of the middle 80% of its filled states, over all its element's atoms, and its marks are the means around their 10% and 90% points. Its count includes its share of the bonds, so a formally empty shell has one too.", "In our tests against measurement (in arXiv:1505.05245 and arXiv:2007.11150), r²SCAN put the d states of Zn and Cd 1.6 to 3.2 eV too high.", "Energies are from the Fermi level, and states are counted down to −12 eV, or −17 for Zn 3d, Ga 4s and Ga 4p. A shell may have gaps between its marks, so its centre is a mean and needn't be a level. Weight in a distant band can pull a mark far out, and the centre too.", "Densities of states are of both spins, and are converged to about 5%, except beside narrow peaks and in dips. Those at the Fermi level are averaged over about 0.1 eV, so beside a steep edge they take in its tail."], "caution": "Some of these results are doubtful; see the notes after them.", "values": {"filled_shells": {"Ag 4d": {"electrons_per_atom": 9.8, "centre_eV": -5.61, "lower_mark_eV": -7.1, "upper_mark_eV": -4.6}, "Zn 3d": {"electrons_per_atom": 10.0, "centre_eV": -7.87, "lower_mark_eV": -8.4, "upper_mark_eV": -7.3}, "Ga 4s": {"electrons_per_atom": 1.5, "centre_eV": -6.42, "lower_mark_eV": -10.3, "upper_mark_eV": -1.7}, "Ga 4p": {"electrons_per_atom": 3.0, "centre_eV": -4.11, "lower_mark_eV": -8.7, "upper_mark_eV": -0.8}}, "states_at_the_fermi_level_per_eV_per_atom": 0.25, "mean_states_per_eV_per_atom_in_ranges_from_the_fermi_level": {"−1.5 to 0 eV": 0.28, "−0.3 to 0 eV": 0.25, "0 to 0.3 eV": 0.25, "0 to 1.5 eV": 0.27}, "shares_at_the_fermi_level_percent": {"Ga 4p": 26, "Ga 4s": 5, "Zn 3d": 2, "Ag 4d": 2, "the rest": 66}, "states_at_the_fermi_level_per_eV_per_atom_of_its_element": {"Ag 4d": 0.041, "Zn 3d": 0.007, "Ga 4s": 0.066, "Ga 4p": 0.35}}, "structure": {"cell": {"a": 13.314, "b": 3.812, "c": 6.723, "beta": 98.87}, "sites": [["Ag", "2a", 0, 0, 0], ["Zn", "4i", 0.0854, 0, 0.4323], ["Zn", "4i", 0.1838, 0, 0.9027], ["Zn", "4i", 0.3666, 0, 0.8355], ["Zn", "4i", 0.4535, 0, 0.2873], ["Ga", "4i", 0.269, 0, 0.3582]], "relaxed_in": "r²SCAN", "starting_structure": "a calculated one from the Alexandria database"}, "ground_state": {"method": "r²SCAN", "program": "our DFT code", "energy_above_hull_meV_per_atom": 63, "magnetic_order": "none"}, "notes_on_the_results": {"notes": ["Within 1.5 eV of the Fermi level the density of states, per eV and atom and averaged over about 0.1 eV, is highest (0.30) at −1.15 eV. Within 1.5 eV of the Fermi level it is lowest (0.25) at +0.10 eV.", "The rest of the states lies in shells that aren't named, such as most elements' outer s, or in no orbital, as between the atoms. At the Fermi level it is so large that the named shells are a poor description. Most metals' empty p shells aren't projected on, so their neighbours' counts and shares take in part of that weight."]}, "run_times": {"this_property": ["Our DFT code, r²SCAN single point with density of states (11 atoms, 600 k-points, 3,240-point k-mesh for the density of states): 62 s on 16 vCPUs (AMD EPYC)."]}}